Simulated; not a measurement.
{"formula": "Ba3Au3In8", "space_group": "Immm", "property": "orbital make-up of the electronic states", "method": {"name": "r²SCAN, with Löwdin's projections of the states", "program": "our DFT code", "known_error": "In our tests on 61 crystals, our DFT code and VASP agreed within 0.05 eV on a centre and 1 point on a share nine times in ten, but another choice of orbitals often changes a share by 10 to 60% of itself, and typically moves a centre by 0.1 eV, or by 0.3 for an early metal's d and 0.7 for a metal's p."}, "notes": ["Our DFT code projects the states on free atoms' orbitals, made orthogonal by Löwdin's method, and our own script averages over energy, so counts and shares are approximate.", "A shell's centre is the mean energy of the middle 80% of its filled states, over all its element's atoms, and its marks are the means around their 10% and 90% points. Its count includes its share of the bonds, so a formally empty shell has one too.", "Energies are from the Fermi level, and states are counted down to −12 eV, or −17 for Ba 5p, In 5s and In 5p. A shell may have gaps between its marks, so its centre is a mean and needn't be a level. Weight in a distant band can pull a mark far out, and the centre too.", "Densities of states are of both spins, and are converged to about 5%, except beside narrow peaks and in dips. Those at the Fermi level are averaged over about 0.1 eV, so beside a steep edge they take in its tail.", "The rest of the states lies in shells that aren't named, such as most elements' outer s, or in no orbital, as between the atoms. Most metals' empty p shells aren't projected on, so their neighbours' counts and shares take in part of that weight.", "The empty d shell of Ba is projected on for the shares, and not for the counts.", "The d shell of Ba is wide enough to take in part of the neighbours' states, so its weight at the Fermi level can be too high.", "These states are calculated without spin–orbit coupling, which would split Au 5d, Ba 5p and In 5p."], "values": {"filled_shells": {"Ba 5p": {"electrons_per_atom": 6.0, "centre_eV": -13.99, "lower_mark_eV": -14.1, "upper_mark_eV": -13.5}, "Au 5d": {"electrons_per_atom": 9.7, "centre_eV": -4.81, "lower_mark_eV": -5.8, "upper_mark_eV": -4.0}, "In 5s": {"electrons_per_atom": 1.3, "centre_eV": -5.6, "lower_mark_eV": -8.2, "upper_mark_eV": -1.9}, "In 5p": {"electrons_per_atom": 2.3, "centre_eV": -2.81, "lower_mark_eV": -7.5, "upper_mark_eV": -0.5}}, "states_at_the_fermi_level_per_eV_per_atom": 0.42, "mean_states_per_eV_per_atom_in_ranges_from_the_fermi_level": {"−1.5 to 0 eV": 0.45, "−0.3 to 0 eV": 0.41, "0 to 0.3 eV": 0.45, "0 to 1.5 eV": 0.44}, "shares_at_the_fermi_level_percent": {"In 5p": 45, "Ba 5d": 28, "In 5s": 12, "Au 5d": 4, "the rest": 11}, "states_at_the_fermi_level_per_eV_per_atom_of_its_element": {"Ba 5d": 0.55, "Au 5d": 0.077, "In 5s": 0.086, "In 5p": 0.34}}, "structure": {"cell": {"a": 4.901, "b": 11.681, "c": 13.698}, "sites": [["Ba", "2a", 0, 0, 0], ["Ba", "4i", 0, 0, 0.3336], ["Au", "2d", 0.5, 0, 0.5], ["Au", "4h", 0, 0.2493, 0.5], ["In", "8l", 0, 0.2822, 0.1166], ["In", "8l", 0, 0.3677, 0.3243]], "relaxed_in": "r²SCAN", "starting_structure": "a calculated one from the Alexandria database"}, "ground_state": {"method": "r²SCAN", "program": "our DFT code", "energy_above_hull_meV_per_atom": 83, "magnetic_order": "none"}, "notes_on_the_results": {"notes": ["Within 1.5 eV of the Fermi level the density of states, per eV and atom and averaged over about 0.1 eV, is highest (0.59) at −0.90 eV. Within 1.5 eV of the Fermi level it is lowest (0.31) at −0.55 eV."]}, "run_times": {"this_property": ["Our DFT code, r²SCAN single point with density of states, 2 runs (14 atoms, 8×8×8 k-mesh, 15×15×15 k-mesh for the density of states): 3.4 to 3.6 min each on 16 vCPUs (Intel Xeon).", "Of these, the runs added for the analysis of the shells (methods run: r²SCAN) used 54 vCPU-minutes.", "Of these, the runs added for the analysis of the Fermi level (methods run: r²SCAN) used 57 vCPU-minutes.", "A calculation may also rest on runs that weren't added for it."]}}